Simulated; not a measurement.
{"formula": "C4H14O6P2Sn", "space_group": "P2_1/c", "property": "Mössbauer parameters", "of": {"nucleus": "119Sn"}, "method": {"name": "r²SCAN+rVV10", "program": "dft", "known_error": "In our tests its isomer shifts missed 27 measured ones by 0.12 mm/s on average, and its splittings were typically a quarter off, and too large for tin(II)."}, "notes": ["The parameters are for atoms at rest. Velocities are for the γ ray of 23.87 keV. The splitting has the sign of eQVzz, for the excited level's tabulated quadrupole moment Q of −132 mb (Stone, IAEA, INDC(NDS)-0833, 2021).", "The isomer shift is against CaSnO₃ or SnO₂, from the density at the nucleus by a straight line that is fitted to the measured shifts of 27 sites. How well it ranks similar crystals hasn't been tested.", "Spin–orbit coupling is left out, which can move the gradients at and beside Sn. In our tests it moved some heavy elements' by next to nothing, and Bi's in Bi₂Se₃ by over half.", "The remaining notes are on the crystal's structure and ground state.", "The gap in r²SCAN+rVV10 is typically 20 to 30% too narrow, by our tests."], "values": {"sites": {"Sn": {"isomer_shift_mm_per_s": 1.31, "quadrupole_splitting_mm_per_s": 4.81, "Vzz_1e21_V_per_m2": -58.0, "asymmetry": 0.03, "Vzz_axis": "towards a neighbouring C"}}}, "structure": {"cell": {"a": 5.157, "b": 16.126, "c": 7.79, "beta": 127.22}, "sites": [["Sn", "2a", 0, 0, 0], ["H", "4e", 0.1258, 0.209, 0.7978], ["H", "4e", 0.1425, 0.6065, 0.0237], ["H", "4e", 0.2829, 0.1904, 0.3112], ["H", "4e", 0.2486, 0.2243, 0.5151], ["H", "4e", 0.255, 0.6489, 0.6775], ["H", "4e", 0.4393, 0.5708, 0.883], ["H", "4e", 0.4399, 0.0823, 0.7866], ["C", "4e", 0.1389, 0.2266, 0.3439], ["C", "4e", 0.3565, 0.5866, 0.7211], ["P", "4e", 0.2527, 0.6046, 0.2384], ["O", "4e", 0.0454, 0.5416, 0.2479], ["O", "4e", 0.1914, 0.6959, 0.2835], ["O", "4e", 0.3831, 0.0942, 0.1109]], "relaxed_in": "r²SCAN+rVV10", "starting_structure": "a measured one from the Crystallography Open Database"}, "ground_state": {"method": "r²SCAN+rVV10", "program": "dft", "energy_above_hull_meV_per_atom": 133, "magnetic_order": "none"}, "notes_on_the_results": {"notes": ["By Löwdin's projections, Sn's valence shell holds 1.02 s and 1.47 p electrons, of which the p orbital along the axis of Vzz holds 0.66 electrons, and the two across it 0.40 each on average. These counts move charge from anions to cations, so they compare only between sites with like neighbours, and to about 0.03 electron. In our tests such counts followed large changes of a gradient, but not always those of about 10%. In a few test crystals an s electron was worth about +3.6 mm/s of shift, and a p electron −0.4.", "The remaining notes are on the crystal's structure and ground state.", "Its volume ends 7% smaller than in the measured structure from which it began. The calculation leaves out thermal and zero-point expansion."]}, "run_times": {"this_property": ["r²SCAN+rVV10 single point with electric field gradients (54 atoms, 80 k-points): 20 s on 16 vCPUs (AMD EPYC).", "r²SCAN+rVV10 single point (54 atoms, 80 k-points): 32 s on 16 vCPUs (AMD EPYC).", "Together these used 14 vCPU-minutes."]}}